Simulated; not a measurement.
{"formula": "Cs3Bi2", "space_group": "C2/c", "property": "electric field gradients and quadrupole couplings", "method": {"name": "r²SCAN+rVV10", "program": "dft", "known_error": "In our tests on 74 crystals, none a known magnet or with a U, 83 quadrupole couplings lay typically 10% from the measured ones, but small ones can be far off, and in four salts with nearly degenerate d orbitals Fe's Mössbauer splittings were mostly 1.6 to 3 times too large."}, "notes": ["The gradients are for atoms at rest. Vzz is the tensor's principal value of largest size. A coupling is the size of eQVzz/h, for the isotope's tabulated quadrupole moment Q (Stone, IAEA, INDC(NDS)-0833, 2021, and for Bi arXiv:2503.19488). A site's number counts its element's sites in the structure's order. The gradients are calculated with harder PAW data than usual, which can change the gradients at elements other than Bi by about a tenth.", "Spin–orbit coupling is left out, which can move the gradients at and beside Bi. In our tests it moved some heavy elements' by next to nothing, and Bi's in Bi₂Se₃ by over half.", "The gradients are those of the magnetic state, whose order, uneven filling of the orbitals or slight distortion can give a site a gradient or an asymmetry that the structure's symmetry forbids. Where it makes a site's atoms differ, the largest is given. An NQR line leaves out the hyperfine field of that order, which would split it.", "The remaining notes are on the crystal's structure and ground state.", "r²SCAN+rVV10 can give a metal moments that are too large, or that the real one lacks, and can choose the wrong order."], "caution": "Some of these results are doubtful; see the notes after them.", "structure": {"cell": {"a": 10.02, "b": 10.197, "c": 10.182, "beta": 103.39}, "sites": [["Cs", "4e", 0, 0.1606, 0.25], ["Cs", "8f", 0.2155, 0.4503, 0.9889], ["Bi", "8f", 0.0963, 0.221, 0.6605]], "relaxed_in": "r²SCAN+rVV10", "starting_structure": "a measured one from the Crystallography Open Database"}, "values": {"sites": {"Cs1": {"Vzz_1e21_V_per_m2": -2.54, "asymmetry": 0.35, "isotope": "133Cs", "quadrupole_coupling_size_MHz": 0.211, "highest_NQR_line_MHz": 0.045}, "Cs2": {"Vzz_1e21_V_per_m2": 3.53, "asymmetry": 0.69, "isotope": "133Cs", "quadrupole_coupling_size_MHz": 0.293, "highest_NQR_line_MHz": 0.06}, "Bi": {"Vzz_1e21_V_per_m2": 64.5, "asymmetry": 0.98, "isotope": "209Bi", "quadrupole_coupling_size_MHz": 658, "highest_NQR_line_MHz": 101}}}, "ground_state": {"method": "r²SCAN+rVV10", "program": "dft", "energy_above_hull_meV_per_atom": 22, "magnetic_order": "ferromagnetic", "kind_of_order_is_decided_in_this_method": false}, "notes_on_the_results": {"notes": ["By Löwdin's projections, Bi's p orbital along the axis of Vzz holds 0.94 electrons, and the two across it 1.30 each on average. These counts move charge from anions to cations, so they compare only between sites with like neighbours, and to about 0.03 electron. In our tests such counts followed large changes of a gradient, but not always those of about 10%.", "At Cs1 and Cs2, a coarser mesh of k-points may change the gradient by up to a quarter, or by 0.04 × 10²¹ V/m² where it is small.", "Where the asymmetry is near 1, Vzz's sign and axis say little.", "The remaining notes are on the crystal's structure and ground state.", "The magnetic order is undecided, since a rougher run with opposed spins, which are slight within the atomic spheres, ended near or below parallel spins and wasn't followed up.", "The moments vanish in a run with spin–orbit coupling, so the magnetic order that is given may exist only without it."]}, "run_times": {"this_property": ["r²SCAN+rVV10 single point with electric field gradients (10 atoms, 896 k-points, spin-polarised, 800 eV cutoff): 5.3 min on 32 vCPUs (AMD EPYC).", "r²SCAN+rVV10 single point with electric field gradients (10 atoms, 405 k-points, spin-polarised, 800 eV cutoff): 5.2 min on 16 vCPUs (AMD EPYC).", "r²SCAN+rVV10 single point (10 atoms, 180 k-points, spin-polarised): 78 s on 16 vCPUs (AMD EPYC).", "Together these used 4.6 vCPU-hours."]}}